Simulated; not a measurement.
{"formula": "CeEuP2", "space_group": "R-3m", "property": "optical response and colour of a metal", "method": {"name": "r²SCAN+rVV10", "program": "dft", "known_error": "In our tests on 21 metals, its reflectance near 633 nm missed the measured one by 4 percentage points in the median, but by 19 to 28 in copper, TiN and AuAl₂, and in an earlier test by 38 in VN."}, "notes": ["The spectrum is that of independent particles, without local fields or spin–orbit coupling. The free electrons' damping isn't calculated, but taken as 0.1 eV. The transitions between bands are smeared by 0.1 eV, and their lifetimes, which would smooth peaks and dips, are left out.", "A reflectance is a flat surface's at normal incidence, and the colour is that of its mirror reflection in daylight. They and ε are means over polarisations. The film is free-standing and has that mean ε, and the sunlight is AM1.5G. The sphere is far smaller than the wavelength, and a value for a range is a mean over photon energy.", "The lowest plasmon is taken as the first energy at which ε₁ rises through zero with an ε₂ under 2, or under 5 if that zero is sharp. The strongest peak of energy loss can lie far higher. Over 8 eV ε₁ often grazes zero, so the plasmon can be many eV wide, and another zero could have counted. Its energy hasn't been tested against measurement.", "The remaining notes are on the crystal's structure and ground state.", "r²SCAN leaves the 4f electron of trivalent Ce at the Fermi level, which can make an insulator a metal. A partly filled 4f shell has several states in r²SCAN, and a calculation can end in one that is up to 0.1 eV per atom above the lowest. r²SCAN can make the volume of a compound of divalent Eu 5% too small.", "r²SCAN+rVV10 can give a metal moments that are too large, or that the real one lacks, and can choose the wrong order."], "caution": "The crystal's structure or ground state is in some doubt; see the notes after the results.", "structure": {"cell": {"a": 4.14, "c": 20.258}, "sites": [["Ce", "3a", 0, 0, 0], ["Eu", "3b", 0, 0, 0.5], ["P", "6c", 0, 0, 0.2546]], "relaxed_in": "r²SCAN+rVV10", "starting_structure": "a calculated one from the Alexandria database"}, "values": {"unscreened_plasma_energy_of_free_electrons_eV": 0.71, "least_unscreened_plasma_energy_over_polarisations_eV": 0.55, "polarisation_of_plasmon_and_onset": "across c", "lowest_plasmon_eV": 11.32, "interband_onset_eV": null, "reflectance_percent": {"450 nm": 36, "550 nm": 40, "633 nm": 43, "650 nm": 42}, "permittivity_at_633_nm": {"ε1": 8.2, "ε2": 15}, "interband_ε2": {"0.5 eV": 12, "0.75 eV": 9.6, "1 eV": 11, "1.25 eV": 10, "1.5 eV": 11, "2 eV": 15, "3 eV": 8.0, "5 eV": 7.8}, "colour_CIELAB": {"L*": 70, "a*": 1, "b*": 6, "C*": 6}, "sunlight_absorbed_by_an_opaque_piece_percent": 61, "daylight_through_a_10_nm_film_percent": 35, "width_of_hyperbolic_range_eV": 0.0, "absorption_of_a_small_sphere_in_water_um2_per_um3": {"400 to 700 nm": 17, "700 to 1350 nm": 4.5}, "mean_interband_ε2_from_800_to_2500_nm": 11}, "ground_state": {"method": "r²SCAN+rVV10", "program": "dft", "energy_above_hull_meV_per_atom": 0, "magnetic_order": "ferromagnetic", "kind_of_order_is_decided_in_this_method": false}, "notes_on_the_results": {"notes": ["The free electrons' plasma energy is 0.71 eV (0.8 across c and 0.5 along c). The plasmon is given for light polarised across c, where the crystal conducts best. With the transitions between bands, the lowest plasmon lies at 11.32 eV, where that polarisation's ε₁ rises through zero and ε₂, with the free electrons' part, is 1.1.", "Up to 8 eV, the mean ε₂ of the transitions between bands has local peaks of 15 at 2.0 eV and 8.5 at 5.8 eV. For light polarised across c, the ε₂ of the transitions between bands is already over 1 at 0.3 eV, the lowest energy that is looked at, so no onset is given. A clear window, in which it stays under 1 just above the plasmon, is looked for only where the plasmon lies under 5 eV.", "At 633 nm, depending on the polarisation, it reflects 46% across c and 37% along c, a contrast of 9 points.", "Between 0.5 and 5 eV, a small sphere of it in water absorbs with its most prominent peak at 3.76 eV, where its cross-section for each volume is 32 μm² per μm³ and ε is 2.4 + 5.7i for the polarisation that absorbs most. The sphere's plasmon needs ε₁ near −3.5 and a small ε₂.", "From 6.32 eV to 6.87 eV, ε₁ is negative for one polarisation and positive for another. But to count as hyperbolic it has to be larger in size than ε₂ in both, and no such range is 0.05 eV wide. Within that stretch it comes nearest at 6.52 eV, where ε is −1.0 + 7.1i across c and 1.0 + 7.1i along c.", "These are the figures of the magnetic order that is given, and can change much with that order. The plasma energy and colour can be far off if the moments are false. Correlation, which makes the electrons of a narrow f band heavier, is left out, so the real plasma energies are probably lower. r²SCAN+rVV10 misplaces the f levels of Ce and Eu, so the transitions from or to them are unreliable.", "The remaining notes are on the crystal's structure and ground state.", "The magnetic order is undecided, since the lowest states are too close to rank with confidence.", "r²SCAN puts europium's filled 4f states too high, which often closes a gap, and then makes its magnetic order unreliable. In that functional the crystal's electrons nearly fill whole bands, so the real one may well be a semiconductor."]}, "run_times": {"this_property": ["r²SCAN+rVV10 single point with independent-particle optics (4 atoms, 2,048 k-points, 53 empty bands, k·p interpolation between the k-points, spin-polarised): 13 min on 16 vCPUs (Intel Xeon)."]}}